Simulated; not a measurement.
{"formula": "NdRhO3", "space_group": "Pnma", "property": "refractive index and optical absorption", "method": {"name": "r²SCAN by independent particles, moved to HSE06's gap, without excitons, local fields, phonons or spin–orbit coupling", "program": "our DFT code"}, "notes": ["The onsets share the error of HSE06's gap. In our tests on 13 compounds of Ru, Rh or Os without moments, to which it gave under 2.3 eV, HSE06's gap was always wider than the measured one, by 0.35 eV on average.", "The remaining notes are on the crystal's structure and ground state.", "Nd is calculated as trivalent, with its 4f electrons held in the core, so their moment and levels are left out. Its PAW file is pslibrary's, regenerated with an added f projector that was set by agreement with VASP."], "caution": "Some of these results are doubtful; see the notes after them.", "structure": {"cell": {"a": 5.825, "b": 7.792, "c": 5.367}, "sites": [["Nd", "4c", 0.0759, 0.25, 0.4755], ["Rh", "4a", 0, 0, 0], ["O", "4c", 0.4667, 0.25, 0.6086], ["O", "8d", 0.1965, 0.5525, 0.6859]], "relaxed_in": "r²SCAN", "starting_structure": "a measured one from the Crystallography Open Database"}, "values": {"refractive_index_at_long_wavelengths": 2.66, "electronic_permittivity": 7.07, "refractive_index_at_589_nm": 2.95, "refractive_index_at_589_nm_by_polarisation": {"along a": 3.04, "along b": 2.87, "along c": 2.94}, "birefringence_at_long_wavelengths": 0.112, "birefringence_at_589_nm": 0.172, "abbe_number": null, "onset_of_direct_absorption_at_1_per_μm_eV": 2.54, "onset_above_band_gap_eV": 0.27, "onset_of_direct_absorption_at_10_per_μm_eV": 2.82, "direct_absorption_at_589_nm_per_μm": 0, "efficiency_of_an_ideal_solar_cell_0.5_μm_thick_by_direct_absorption_percent": 11.2}, "ground_state": {"method": "r²SCAN", "program": "our DFT code", "energy_above_hull_meV_per_atom": 0, "magnetic_order_without_4f_moments": "none"}, "notes_on_the_results": {"notes": ["The shift to HSE06's gap, of 1.36 eV, is probably set by d or f levels. It would then be false for the other transitions, and this spectrum far from the real one.", "Every transition is moved up by 1.36 eV, which makes the least direct gap 2.27 eV, as in HSE06. That is also its band gap.", "The transition across r²SCAN's least direct gap, at Γ, is forbidden or nearly so: its Kane energy 2|p|²/m is under 0.01 eV. The first transition at that point whose mean Kane energy is 1 eV or more lies 3.03 eV higher.", "Some polarisation reaches 1 per μm at 2.48 eV, and at 2.60 eV all of them do, a spread of 0.11 eV. By axis, it is first reached at 2.48 eV along a, 2.60 eV along b and 2.55 eV along c.", "Up to 9 eV, the mean ε₂, smoothed, has peaks of 11 at 3.3 eV and 6.0 at 7.2 eV.", "The mean index rises by 0.4385 from 656 to 486 nm, for an Abbe number of 4.5, which doesn't count, since the crystal absorbs at or near those wavelengths.", "Sunlight (AM1.5G) offers 9.5 mA/cm² above the band gap of 2.27 eV, of which a film 500 nm thick on a mirror, with no reflection at its front, absorbs 6.2. With only the radiative loss of a perfect absorber with that gap, a film's efficiency would be 11.2%. That is as uncertain as the absorption near the edge.", "The shift exceeds the gap that it corrects, so the strength of the absorption near the edge is uncertain. The 4f electrons of Nd are held in the core, so every transition from or to them is missing, and the real crystal can absorb light below these onsets.", "The remaining notes are on the crystal's structure and ground state.", "In our tests on compounds of Rh, Ir, Pd, Pt or Au with oxygen or a halogen, so narrow a gap in r²SCAN was typically 45 to 65% narrower than HSE06's, which may itself be too wide."], "on_the_method": {"known_error": "In our test on pyrite, in which so large a shift was set by d levels, this method put the edge of absorption over 1 eV too high."}}, "run_times": {"this_property": ["Our DFT code, HSE06 single point with band energies (20 atoms, 64 k-points, bands at 1 k-point): 2.4 min on 16 vCPUs (AMD EPYC).", "Our DFT code, r²SCAN single point with independent-particle optics, 2 runs (20 atoms, 144 k-points): 45 s (1 k-point for the optics, 66 empty bands) and 19 min (96 empty bands) on 4 vCPUs (AMD EPYC).", "Together these used 1.9 vCPU-hours."]}}